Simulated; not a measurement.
{"formula": "MoSe2", "space_group": "P6_3/mmc", "property": "a dopant's or impurity's charge states, levels and formation energy", "of": {"defect": "interstitial B"}, "series": ["Guests between the atoms in MoSe2 (P6_3/mmc)", "B between the atoms in different crystals"], "results": {"r²SCAN+rVV10": {"method": {"name": "r²SCAN+rVV10 supercell at one k-point, searched from several starting structures in PBEsol, with more supplied afterwards, corrected for its size, and set against HSE06's band edges, with the energies of the states that are stable or nearly so from a larger supercell of 114 atoms at four k-points", "program": "VASP 6.6.1 for the supercells and the alignment of the band edges, and our DFT code for the host's permittivities, gap in HSE06 and competing phases, with our own scripts for the search, the relaxations and the size correction", "known_error": "As it's run here, against 10 measured levels of interstitials (all in Si or Ge), this method was 0.08 eV off on average, or 7% of the gap (18% at worst), where guessing mid-gap is 27% off. Any that it didn't find in the gap (2) count as at its edge. That passed our mark. The tests of the method as it's run here weren't blind: the calculation, and our rules for which values count, were refined after results on those cases had been seen, though nothing was fitted to them. Formation energies were checked only for 8 interstitial 3d metals in Si, and were 0.43 eV (16%) from measured ones on average, and mostly too low.", "formation_energies": "They are VASP's, all lowered by 0.04 eV, which is our DFT code's difference from it on single points at a charge of 0, each with its own elements. That is because VASP's PAW files here are lighter."}, "values": {"host_band_gap_in_HSE06_eV": 1.39, "stable_charges": [1, 0, -1], "transition_levels": [{"charges": "+1/0", "above_valence_band_eV": 0.56, "below_conduction_band_eV": 0.83}, {"charges": "0/-1", "above_valence_band_eV": 0.73, "below_conduction_band_eV": 0.67}], "formation_energy_with_fermi_level_at_valence_band_top_eV": {"+3": 2.83, "+2": 2.91, "+1": 2.38, "0": 2.94, "-1": 3.66}, "formation_energy_with_fermi_level_in_mid_gap_eV": 2.94, "growth_for_these_energies": {"favours_the_defect": "most", "chemical_potentials_from_elements_at_0_K_eV": {"B": -0.13}, "in_equilibrium_with": ["solid B₆Se (structure from our own calculations)", "solid MoB₂ from the Materials Project"]}, "unpaired_electrons": {"+1": 0, "0": 1, "-1": 0}}, "bader_charges": {"method": "Bader's partition of r²SCAN+rVV10's density in our DFT code, on VASP's structures and spins, in units of e. They are usually much smaller than formal charges.", "by_the_cell's_charge": {"+1": {"guest": -0.06, "nearest_neighbours": [{"element": "Mo", "count": 3, "mean_charge": 1.02, "in_the_perfect_crystal": 1.07}, {"element": "Se", "count": 4, "mean_charge": -0.41, "in_the_perfect_crystal": -0.53}]}, "0": {"guest": -0.04, "nearest_neighbours": [{"element": "Mo", "count": 3, "mean_charge": 0.99, "in_the_perfect_crystal": 1.07}, {"element": "Se", "count": 4, "mean_charge": -0.45, "in_the_perfect_crystal": -0.53}]}, "−1": {"guest": -0.01, "nearest_neighbours": [{"element": "Mo", "count": 3, "mean_charge": 0.95, "in_the_perfect_crystal": 1.07}, {"element": "Se", "count": 6, "mean_charge": -0.5, "in_the_perfect_crystal": -0.53}]}}}, "second_code": {"method": "Our DFT code repeated the stable states in r²SCAN+rVV10 as single points on VASP's structures and spins, with its own PAW files and its own energies of the elements. It then searched each for a lower electronic state, with the spin free and the atoms held. The structures, the band edges, any change in a larger supercell and any hydrogen-like estimate are taken from the first calculation, so those aren't checked.", "levels_above_valence_band": {"(+1/0)": {"VASP_eV": 0.56, "dft_eV": 0.56, "difference_as_percent_of_the_gap": 0.1}, "(0/−1)": {"VASP_eV": 0.73, "dft_eV": 0.74, "difference_as_percent_of_the_gap": 0.6}}, "formation_energy_from_the_elements_in_mid_gap": {"VASP_eV": 2.85, "dft_eV": 2.81, "difference_as_percent": -1.5}, "search_by_charge": {"+1": "It found no state more than 0.05 eV lower.", "0": "It found no state more than 0.05 eV lower.", "−1": "It found no state more than 0.05 eV lower."}}, "g0w0": {"method": "Our DFT code ran G₀W₀ from r²SCAN, without spin–orbit coupling, on the host's own cell, with a k-mesh of 5×5×2, and on the defect's closed shells, with the supercell's 54 sites and one k-point. A closed shell's quasiparticle gives the level with the atoms held, and our own code corrects that for the cell's size, taking its charge as a point. It also adds the change that treating the layers as dielectric slabs makes to r²SCAN+rVV10's level in that cell. VASP's energy of the relaxation that follows is added where an electron leaves, and subtracted where one arrives. A level that takes several electrons at once is the mean of its steps. These levels weren't converged in the cell's size or checked against measurements, and a d or f level can depend strongly on the functional from which G₀W₀ starts.", "host's_gap_eV": 1.3, "levels": {"(+1/0)": {"r²SCAN+rVV10's_level_as_percent_of_HSE06's_gap": 40, "G₀W₀'s_level_above_its_valence_band_eV": 0.49, "as_percent_of_its_gap": 38, "steps": [{"from_charge": 1, "to_charge": 0, "G₀W₀'s_level_with_the_atoms_held_eV": 0.82, "r²SCAN+rVV10's_relaxation_energy_eV": 0.25, "change_in_a_larger_supercell_eV": -0.07}]}, "(0/−1)": {"r²SCAN+rVV10's_level_as_percent_of_HSE06's_gap": 52, "G₀W₀'s_level_above_its_valence_band_eV": 0.7, "as_percent_of_its_gap": 54, "steps": [{"from_charge": -1, "to_charge": 0, "G₀W₀'s_level_with_the_atoms_held_eV": 0.42, "r²SCAN+rVV10's_relaxation_energy_eV": 0.31, "change_in_a_larger_supercell_eV": -0.04}]}}}}, "HSE06": {"method": {"name": "HSE06 supercell at one k-point, with the atoms relaxed from where r²SCAN+rVV10 left them after a search in PBEsol, and from the structures that were supplied afterwards, and corrected for its size, with r²SCAN+rVV10's changes of energy in a larger supercell of 114 atoms at four k-points", "program": "Our DFT code, after the semilocal runs in VASP 6.6.1, with our own scripts for the search, the relaxations and the size correction", "known_error": "As it's run here, against 9 measured levels of interstitials (all in Si or Ge), this method was 0.13 eV off on average, or 12% of the gap (28% at worst), where guessing mid-gap is 26% off. Any that it didn't find in the gap (2) count as at its edge. That missed our pass mark, since it lacked over a fifth of the levels. It gave no value for 1 more. The tests of the method as it's run here weren't blind: the calculation, and our rules for which values count, were refined after results on those cases had been seen, though nothing was fitted to them."}, "values": {"host_band_gap_eV": 1.41, "stable_charges": [1, 0, -1], "transition_levels": [{"charges": "+1/0", "above_valence_band_eV": 0.47, "below_conduction_band_eV": 0.94}, {"charges": "0/-1", "above_valence_band_eV": 0.61, "below_conduction_band_eV": 0.81}]}}, "DD-RSH-CAM": {"method": {"name": "DD-RSH-CAM supercell at one k-point, with the atoms relaxed from where r²SCAN+rVV10 left them after a search in PBEsol, and from the structures that were supplied afterwards, and corrected for its size, with r²SCAN+rVV10's changes of energy in a larger supercell of 114 atoms at four k-points", "program": "Our DFT code, after the semilocal runs in VASP 6.6.1, with our own scripts for the search, the relaxations and the size correction", "known_error": "As it's run here, against 9 measured levels of interstitials (all in Si or Ge), this method was 0.23 eV off on average, or 20% of the gap (54% at worst), and mostly too high, where guessing mid-gap is 26% off. Any that it didn't find in the gap (2) count as at its edge. That missed our pass mark, since it lacked over a fifth of the levels. It gave no value for 1 more. The tests of the method as it's run here weren't blind: the calculation, and our rules for which values count, were refined after results on those cases had been seen, though nothing was fitted to them."}, "values": {"host_band_gap_eV": 1.38, "stable_charges": [1, 0, -1], "transition_levels": [{"charges": "+1/0", "above_valence_band_eV": 0.47, "below_conduction_band_eV": 0.91}, {"charges": "0/-1", "above_valence_band_eV": 0.63, "below_conduction_band_eV": 0.75}]}}}, "formation_energy_from_the_elements_in_mid_gap": {"about": "The guest comes from its element at 0 K, and any atom that it replaces returns to its own, so no compound limits their chemical potentials. The Fermi level is in the middle of HSE06's gap, and each method has its own lowest charge there. The elements have r²SCAN's structures and magnetic orders in each method, but for weak moments and moves worth under 0.05 eV, and any change that r²SCAN found in a larger supercell is added in each, unless the notes on HSE06 say otherwise. Unless it's noted otherwise, the r²SCAN and rev-vdW-DF2 values are VASP's, shifted by our DFT code's difference from it on single points in r²SCAN. The HSE06 value comes from the same code and supercells as its levels, with no dispersion forces. The rev-vdW-DF2 value comes from single points in VASP on r²SCAN's structures and spins, at each charge within 0.5 eV of the lowest in r²SCAN. HSE06's and rev-vdW-DF2's formation energies haven't been checked against measurements. The charge in mid-gap is 0 in r²SCAN+rVV10, −1 in HSE06, 0 in rev-vdW-DF2.", "r²SCAN+rVV10": {"program": "VASP, shifted towards our DFT code", "charge": 0, "energy_eV": 2.81}, "HSE06": {"program": "our DFT code", "charge": -1, "energy_eV": 2.47, "by_charge_with_fermi_level_at_valence_band_top_eV": {"+1": 2.1, "0": 2.57, "−1": 3.18}}, "rev-vdW-DF2": {"program": "VASP, shifted towards our DFT code", "charge": 0, "energy_eV": 2.67}, "agreement": {"on_the_sign": "they agree", "spread_eV": 0.34, "spread_as_percent_of_the_mean_size": 13}}, "explaining_quantities": {"about": "These are for the first supercell, and the charges that came out stable, except those whose energy is only an estimate. Each functional relaxes from the last one's structure, and stops once it's predicted to gain under 8 meV more (16 in r²SCAN, after its first step), so distances may be a few hundredths of an Å off its own minimum, or still the last one's. One k-point can split bonds that should be equal, by as much as 6% for a soft centre in a narrow gap, and so a splitting of that size doesn't show a real distortion. A guest's move off its site may be false too. Orbitals are Kohn–Sham ones at the supercell's one k-point, which misses the band edges, and count from that functional's own valence-band top with no correction for the cell's charge, so they aren't transition levels. The nearest atoms needn't all be bonded.", "host_band_edges_on_r²SCAN+rVV10's_structure_with_the_mean_potentials_aligned": {"r²SCAN+rVV10": {"valence_band_top_eV": 0.0, "conduction_band_bottom_eV": 0.98}, "HSE06": {"valence_band_top_eV": -0.24, "conduction_band_bottom_eV": 1.15}}, "host_static_permittivity_in_r²SCAN_principal_values": [6.8, 16.4, 16.4], "r²SCAN+rVV10": {"moments_and_shares": "within VASP's atomic spheres", "by_charge": {"+1": {"no_atom_moved_in_this_functional": true, "nearest_atoms_Å": {"Mo": [1.99, 2.15, 2.21], "Se": [2.25, 2.27, 2.39, 2.4]}, "largest_move_of_a_host_atom_Å": 0.39, "the_cell's_moment_μB": 0, "highest_filled_orbital": {"eV": -0.32, "percent_on_the_guest": 0}, "lowest_empty_orbital": {"eV": 0.54, "percent_on_the_guest": 4}}, "0": {"no_atom_moved_in_this_functional": true, "nearest_atoms_Å": {"Mo": [2.04, 2.15, 2.21], "Se": [2.32, 2.33, 2.43, 2.44]}, "largest_move_of_a_host_atom_Å": 0.32, "the_cell's_moment_μB": 1, "moment_on_the_guest_μB": 0.04, "highest_filled_orbital": {"eV": 0.23, "percent_on_the_guest": 4}, "lowest_empty_orbital": {"eV": 0.73, "percent_on_the_guest": 5}}, "-1": {"no_atom_moved_in_this_functional": true, "nearest_atoms_Å": {"Mo": [2.13, 2.15, 2.16], "Se": [2.47, 2.48, 2.48, 2.48, 2.53, 2.54]}, "largest_move_of_a_host_atom_Å": 0.25, "the_cell's_moment_μB": 0, "highest_filled_orbital": {"eV": 0.33, "percent_on_the_guest": 6}, "lowest_empty_orbital": {"eV": 1.29, "percent_on_the_guest": 0}}}}, "HSE06": {"moments_and_shares": "Hirshfeld's and Voronoi's, in our DFT code", "by_charge": {"+1": {"nearest_atoms_Å": {"Mo": [1.98, 2.14, 2.21], "Se": [2.24, 2.26, 2.37, 2.39]}, "largest_move_of_a_host_atom_Å": 0.39, "the_cell's_moment_μB": 0, "highest_filled_orbital": {"eV": -0.36, "percent_on_the_guest": 0}, "lowest_empty_orbital": {"eV": 0.91, "percent_on_the_guest": 7}}, "0": {"no_atom_moved_in_this_functional": true, "nearest_atoms_Å": {"Mo": [2.04, 2.15, 2.21], "Se": [2.31, 2.32, 2.42, 2.43]}, "largest_move_of_a_host_atom_Å": 0.32, "the_cell's_moment_μB": 1, "moment_on_the_guest_μB": 0.05, "highest_filled_orbital": {"eV": 0.08, "percent_on_the_guest": 7}, "lowest_empty_orbital": {"eV": 1.14, "percent_on_the_guest": 9}}, "-1": {"nearest_atoms_Å": {"Mo": [2.12, 2.14, 2.14], "Se": [2.46, 2.47, 2.47, 2.47, 2.52, 2.52]}, "largest_move_of_a_host_atom_Å": 0.24, "the_cell's_moment_μB": 0, "highest_filled_orbital": {"eV": 0.23, "percent_on_the_guest": 10}, "lowest_empty_orbital": {"eV": 1.68, "percent_on_the_guest": 0}}}}, "DD-RSH-CAM": {"moments_and_shares": "Hirshfeld's and Voronoi's, in our DFT code", "by_charge": {"+1": {"nearest_atoms_Å": {"Mo": [1.98, 2.14, 2.21], "Se": [2.24, 2.26, 2.37, 2.39]}, "largest_move_of_a_host_atom_Å": 0.39, "the_cell's_moment_μB": 0, "highest_filled_orbital": {"eV": -0.34, "percent_on_the_guest": 0}, "lowest_empty_orbital": {"eV": 0.92, "percent_on_the_guest": 6}}, "0": {"no_atom_moved_in_this_functional": true, "nearest_atoms_Å": {"Mo": [2.04, 2.15, 2.21], "Se": [2.31, 2.32, 2.42, 2.43]}, "largest_move_of_a_host_atom_Å": 0.32, "the_cell's_moment_μB": 1, "moment_on_the_guest_μB": 0.05, "highest_filled_orbital": {"eV": 0.09, "percent_on_the_guest": 7}, "lowest_empty_orbital": {"eV": 1.16, "percent_on_the_guest": 9}}, "-1": {"nearest_atoms_Å": {"Mo": [2.12, 2.14, 2.15], "Se": [2.47, 2.47, 2.47, 2.47, 2.52, 2.52]}, "largest_move_of_a_host_atom_Å": 0.24, "the_cell's_moment_μB": 0, "highest_filled_orbital": {"eV": 0.25, "percent_on_the_guest": 10}, "lowest_empty_orbital": {"eV": 1.67, "percent_on_the_guest": 0}}}}}, "structure": {"host": {"relaxed_in": "r²SCAN+rVV10", "relaxed_by": "our DFT code", "cell": {"a": 3.305, "c": 13.093}, "sites": [["Mo", "2c", "1/3", "2/3", 0.25], ["Se", "4f", "1/3", "2/3", 0.6234]], "starting_structure": "a calculated one from the Materials Project"}, "defect_in_r²SCAN+rVV10": {"supercell_vectors_Å": [[9.916, 0.0, 0.0], [4.958, 8.588, 0.0], [0.0, 0.0, 13.093]], "the_16_nearest_atoms_from_the_guest_by_charge_Å": {"+1": [["Mo", 1.76, -0.93, -0.01], ["Mo", -2.06, -0.6, -0.01], ["Mo", -0.41, 2.17, -0.01], ["Se", -0.23, -1.59, 1.58], ["Se", -0.23, -1.58, -1.61], ["Se", 1.36, 1.13, 1.6], ["Se", 1.36, 1.13, -1.62], ["Se", -2.06, 1.29, 1.7], ["Se", -2.06, 1.29, -1.72], ["Mo", -0.28, -3.55, -0.01], ["Mo", 3.0, 2.15, -0.01], ["Se", 3.22, -1.76, 1.77], ["Se", 3.22, -1.76, -1.8], ["Mo", -3.65, 2.2, -0.01], ["Se", -3.54, -1.68, 1.69], ["Se", -3.54, -1.68, -1.71]], "0": [["Mo", 1.8, -0.97, -0.01], ["Mo", -2.0, -0.81, -0.01], ["Mo", -0.22, 2.19, -0.01], ["Se", -0.14, -1.68, 1.59], ["Se", -0.14, -1.68, -1.61], ["Se", 1.47, 1.08, 1.61], ["Se", 1.47, 1.08, -1.62], ["Se", -1.9, 1.17, 1.66], ["Se", -1.9, 1.17, -1.67], ["Mo", -0.17, -3.64, -0.01], ["Mo", 3.12, 2.07, -0.01], ["Mo", -3.52, 2.1, -0.01], ["Se", 3.28, -1.82, 1.76], ["Se", 3.28, -1.82, -1.77], ["Se", -3.49, -1.77, 1.71], ["Se", -3.48, -1.77, -1.73]], "-1": [["Mo", -1.85, -1.06, 0.0], ["Mo", 1.88, -1.05, 0.0], ["Mo", 0.03, 2.15, 0.0], ["Se", 0.03, -1.88, 1.61], ["Se", -1.62, 0.97, 1.61], ["Se", 0.03, -1.89, -1.61], ["Se", -1.62, 0.98, -1.61], ["Se", 1.68, 0.97, 1.62], ["Se", 1.69, 0.98, -1.62], ["Mo", -3.29, 1.93, 0.0], ["Mo", 0.02, -3.81, 0.01], ["Mo", 3.34, 1.93, 0.0], ["Se", -3.34, -1.93, 1.75], ["Se", -3.34, -1.93, -1.75], ["Se", 3.39, -1.93, 1.74], ["Se", 3.4, -1.93, -1.74]]}}}, "notes": {"on all the methods": ["Charges from +3 to −1 were calculated, in a supercell of 54 atoms whose images lie 9.9 Å apart. There, at one mean-value k-point, away from Γ, VASP relaxed 106 defect structures with PBEsol, and then, with r²SCAN+rVV10, the best at each charge that the defect held. A relaxation stops, often at its first step in the second functional, once it is predicted to gain under 4 meV more in the first or 8 meV in the second (16 after its first step), and that gain is counted. One that runs out of steps may have up to 50 meV left. The size correction (after Kumagai and Oba) uses a static permittivity of 6.8 to 16.4 by axis. That correction takes the crystal as uniform, and served for the search's comparisons of sites, structures and spins in PBEsol and r²SCAN+rVV10, and for relaxation energies. For the formation energies and levels it was then replaced, in each functional and supercell, by a like correction for a Gaussian charge in a stack of dielectric slabs, one for each layer, with 0.6 Å of vacuum between them and the same overall permittivities. That includes a dipole across the nearest gap between layers, whose size was matched to the far atoms' potentials. None of the tests against measurements used the slabs. Of the structures in PBEsol, 60 began from random places, at charges of +3, +2, +1, 0 and −1, and eleven of these came to no usable end. Where PBEsol left other forms near the best there, the lowest few were relaxed in r²SCAN+rVV10 too. Last, nine in PBEsol began from the best structure of a nearby charge. That stage found no clearly lower state that is counted. After all that, two more structures were supplied, since other runs of ours suggested a lower state or a further stable charge. At +3 and +2 there were two that this study's own search had found and passed over, and that the slabs' correction favours more than the uniform one does. Each was relaxed in r²SCAN+rVV10 in the first supercell and, if it was sound there, in the larger one, which decides. That lowered r²SCAN+rVV10's own state by 0.19 eV at +3. At +2 it gave no clearly lower state that is counted in r²SCAN+rVV10. No such find was supplied at other charges, whose changes in the larger supercell stay as they were.", "Each layer's mean position in its plane was held, since in a supercell one defect can make whole layers slide, as it couldn't in a large crystal.", "But for what was supplied, only its likeliest places and some random ones were calculated, so a lower one may have been missed.", "A guest that takes a host atom's site, and leaves that atom between the others, can count as this defect too, but the search often misses such forms. The values aren't compared with those of the two as separate defects, which may cost less.", "Only the nearest neighbours are listed, so longer bonds may be left out.", "Every value leaves out spin–orbit coupling, which in r²SCAN+rVV10 hardly changes the host's gap.", "The host was relaxed with its symmetry kept. On a coarser k-mesh that both codes took, VASP's gap with the supercell's PAW files differs from our DFT code's in HSE06 by −0.001 eV (−0.1%), and in DD-RSH-CAM by +0.014 eV (+1.0%).", "DD-RSH-CAM's share of exact exchange comes from the electronic permittivity in r²SCAN, and wasn't made self-consistent. Fitted to the screening in the random-phase approximation on r²SCAN's bands, its inverse range is 1.35 Å⁻¹.", "The search can still miss a lower structure. In 91 settled defects of a random sample, twelve further random starting structures at each charge that they held lowered the least energy at some Fermi level by over 0.1 eV in 11, in r²SCAN's first supercell. The median of those falls was 0.4 eV (17% of the gap), and the largest 1.9 eV. Counting unstable charges too, 27 of 424 states fell by over 0.1 eV. This record's values include no such further random structures.", "To scale any error here, 0.1 eV is 7.2% of this crystal's gap in HSE06. The tests and other runs of ours that the methods' notes cite mostly used earlier builds of the programs."], "on r²SCAN+rVV10": ["Aligned by the mean electrostatic potential, HSE06's valence-band top lies 0.24 eV below r²SCAN+rVV10's, and its conduction-band bottom 0.18 eV above r²SCAN+rVV10's, whose gap is 0.98 eV with the supercell's settings. Unless it is said below, a deep level stays put while those edges move, so its depth changes by that edge's shift.", "With r²SCAN+rVV10, VASP also relaxed the states that are stable or nearly so in a larger supercell, of 114 atoms whose images lie 14.4 Å apart, and corrected them likewise. That changed their energies by −0.02 eV at +3, −0.04 eV at +1, −0.11 eV at 0 and −0.15 eV at −1. In that cell they and the perfect crystal were last relaxed with four k-points in place of one, which by itself changed their energies by up to 0.02 eV. The results include those changes, while the structures and the relaxation that follows a capture are the first cell's. Any other charge takes the change of the nearest one that was repeated. Counting from the valence-band top, the first cell alone gave (+1/0) at 0.63 eV; (0/−1) at 0.77 eV. A still larger cell might move the formation energy by up to as much again, either way.", "At a charge of +1, it has 3 Mo at 1.99 to 2.21 Å and 4 Se at 2.25 to 2.40 Å. At a charge of 0, with one unpaired electron and 65% of the atoms' spin on two Mo, it has 3 Mo at 2.04 to 2.21 Å and 4 Se at 2.32 to 2.44 Å. At a charge of −1, it has 3 Mo at 2.15 Å and 6 Se at 2.47 to 2.54 Å.", "At a charge of +3 it or the atoms near it can rearrange, but the best such structure that was found misses being stable by 0.45 eV where it comes nearest: it has 3 Se at 2.05 Å and 3 Mo at 2.30 to 2.33 Å.", "From its element at 0 K, whatever else that would form, it costs 0.13 eV less.", "At a charge of −1 the defect can capture a hole from the valence-band top, which frees 0.73 eV. The atoms then move, by 3.3 amu^½ Å in mass-weighted distance, and give 0.31 eV to phonons, so the emission peaks at 0.42 eV. By the forces that set off that motion, the phonons' mean energy is 46 meV, and so the Huang–Rhys factor is 6.8. That makes the band 0.28 eV wide at half its height in the cold, and 0.33 eV at 300 K. The two states' parabolas cross 0.14 eV up, which is the classical barrier to capture without light. Any error in HSE06's gap passes into these energies. Stiff modes rule the phonons' mean energy, so the Huang–Rhys factor is a lower bound. In our tests of an earlier version of this method in GaN, emission peaks were 0.15 to 0.9 eV too low, or 4 to 26% of its gap.", "The charge 0 is stable by only 0.08 eV, which is within this method's error, so it may not be stable at all.", "The chemical potentials rest on energies at 0 K in r²SCAN+rVV10, by our DFT code, of the elements, the host and any competing phases, each relaxed within its symmetry and searched for lower magnetic states in small cells. Those phases were picked from lists of known and predicted crystals by earlier calculations and learned potentials' estimates, so one may have been missed. Unmeasured cells that seem to be only the host with a little of the guest weren't counted.", "The potentials depend on a compound of which our lists have no measured structure. If it isn't really so stable, the defect would usually cost less."], "on HSE06": ["Our DFT code then relaxed the perfect cell and seven of the defect's structures in HSE06, on the same lattice but without dispersion forces. The perfect cell's atoms moved by up to 0.02 Å, which gained 0.16 eV, and the defect's structures were given the same moves beforehand. The valence-band top and the gap of 1.41 eV are HSE06's by our DFT code for the crystal's own cell, whose atoms were relaxed likewise, but on a k-mesh and with its symmetry kept. That widened the gap by 0.02 eV.", "At each structure's end our DFT code searched for a lower electronic state, with the net spin free. The atoms were held in that search, so it can miss a state that is lower only once they have moved. For the states that count it found none more than 0.03 eV lower.", "Last, this hybrid relaxed the defect straight from each supplied structure. At +3 and +2 that gave the state that counts, whose gain on relaxing is from there.", "With r²SCAN+rVV10, VASP also relaxed the states that are stable or nearly so in a larger supercell, of 114 atoms whose images lie 14.4 Å apart, and corrected them likewise. That changed their energies by −0.02 eV at +3, −0.04 eV at +1, −0.11 eV at 0 and −0.15 eV at −1. In that cell they and the perfect crystal were last relaxed with four k-points in place of one, which by itself changed their energies by up to 0.02 eV. HSE06 wasn't run in that cell, and its energies at those charges are given the same changes. Any other charge takes the change of the nearest one that was repeated. But the hybrid's state takes −0.02 eV at +2 instead, which is r²SCAN+rVV10's change for another of its structures or spins.", "As the Fermi level rises through the gap, the defect's charge goes from +1 to 0, then −1. (+1/0) lies 0.47 eV above the valence-band top and 0.94 eV below the conduction-band bottom. (0/−1) lies 0.61 eV above the valence-band top and 0.81 eV below the conduction-band bottom.", "Counting from the valence-band top, the study from r²SCAN+rVV10's energies, in HSE06's gap of 1.39 eV on r²SCAN's structure, has (+1/0) at 0.56 eV; (0/−1) at 0.73 eV.", "At a charge of +1, it has 3 Mo at 1.98 to 2.21 Å and 4 Se at 2.24 to 2.39 Å. At a charge of 0, with one unpaired electron and 60% of the atoms' spin on two Mo, it has 3 Mo at 2.04 to 2.21 Å and 4 Se at 2.31 to 2.43 Å. At a charge of −1, it has 3 Mo at 2.14 Å and 6 Se at 2.46 to 2.52 Å.", "The defect's own relaxation in HSE06 gained 0.01 eV at +3, 0.01 eV at +2, 0.01 eV at +1, 0.00 eV at 0 and 0.01 eV at −1.", "At a charge of 0 the defect can capture an electron from the conduction-band bottom, which frees 0.81 eV. The atoms then move, by 3.2 amu^½ Å in mass-weighted distance, and give 0.32 eV to phonons, so the emission peaks at 0.49 eV. By the forces that set off that motion, the phonons' mean energy is 41 meV, and so the Huang–Rhys factor is 7.7. That makes the band 0.27 eV wide at half its height in the cold, and 0.33 eV at 300 K. The two states' parabolas cross 0.19 eV up, which is the classical barrier to capture without light. Any error in HSE06's gap passes into these energies. Stiff modes rule the phonons' mean energy, so the Huang–Rhys factor is a lower bound. This hybrid's light, as it's calculated here, wasn't checked against measurement.", "The charge 0 is stable by only 0.07 eV, which is within this method's error, so it may not be stable at all."], "on DD-RSH-CAM": ["Our DFT code then relaxed the perfect cell and seven of the defect's structures in DD-RSH-CAM, on the same lattice but without dispersion forces. The perfect cell's atoms moved by up to 0.02 Å, which gained 0.15 eV, and the defect's structures were given the same moves beforehand. The valence-band top and the gap of 1.38 eV are DD-RSH-CAM's by our DFT code for the crystal's own cell, whose atoms were relaxed likewise, but on a k-mesh and with its symmetry kept. That widened the gap by 0.02 eV. DD-RSH-CAM's share of exact exchange falls from 100% at short range to 8% at long range, which is the inverse of the crystal's electronic permittivity, and is half way between at 0.4 Å. Where a band edge is made of d levels whose shell isn't full, DD-RSH-CAM's gap can be far too wide: by 1 to 3 eV in the monoxides from MnO to NiO (Liu et al., 2020, J. Phys.: Condens. Matter 32, 015502). In our tests it is 0.7 eV too wide in TiO₂, whose shell is empty, and in LiCoO₂, whose cobalt has no moment, it is 6.5 eV where HSE06 gives 4.2.", "At each structure's end our DFT code searched for a lower electronic state, with the net spin free. The atoms were held in that search, so it can miss a state that is lower only once they have moved. For the states that count it found none more than 0.03 eV lower.", "Last, this hybrid relaxed the defect straight from each supplied structure. At +3 and +2 that gave the state that counts, whose gain on relaxing is from there.", "With r²SCAN+rVV10, VASP also relaxed the states that are stable or nearly so in a larger supercell, of 114 atoms whose images lie 14.4 Å apart, and corrected them likewise. That changed their energies by −0.02 eV at +3, −0.04 eV at +1, −0.11 eV at 0 and −0.15 eV at −1. In that cell they and the perfect crystal were last relaxed with four k-points in place of one, which by itself changed their energies by up to 0.02 eV. DD-RSH-CAM wasn't run in that cell, and its energies at those charges are given the same changes. Any other charge takes the change of the nearest one that was repeated. But the hybrid's state takes −0.02 eV at +2 instead, which is r²SCAN+rVV10's change for another of its structures or spins.", "As the Fermi level rises through the gap, the defect's charge goes from +1 to 0, then −1. (+1/0) lies 0.47 eV above the valence-band top and 0.91 eV below the conduction-band bottom. (0/−1) lies 0.63 eV above the valence-band top and 0.75 eV below the conduction-band bottom.", "Counting from the valence-band top, the study from r²SCAN+rVV10's energies, in HSE06's gap of 1.4 eV, has (+1/0) at 0.56 eV; (0/−1) at 0.73 eV. That puts (+1/0) 0.83 eV and (0/−1) 0.67 eV below HSE06's conduction-band bottom.", "At a charge of +1, it has 3 Mo at 1.98 to 2.21 Å and 4 Se at 2.24 to 2.39 Å. At a charge of 0, with one unpaired electron and 60% of the atoms' spin on two Mo, it has 3 Mo at 2.04 to 2.21 Å and 4 Se at 2.31 to 2.43 Å. At a charge of −1, it has 3 Mo at 2.14 Å and 6 Se at 2.47 to 2.52 Å.", "The defect's own relaxation in DD-RSH-CAM gained 0.00 eV at +3, 0.01 eV at +2, 0.01 eV at +1, 0.00 eV at 0 and 0.00 eV at −1.", "At a charge of 0 the defect can capture an electron from the conduction-band bottom, which frees 0.75 eV. The atoms then move, by 3.3 amu^½ Å in mass-weighted distance, and give 0.31 eV to phonons, so the emission peaks at 0.44 eV. By the forces that set off that motion, the phonons' mean energy is 40 meV, and so the Huang–Rhys factor is 7.6. That makes the band 0.26 eV wide at half its height in the cold, and 0.32 eV at 300 K. The two states' parabolas cross 0.16 eV up, which is the classical barrier to capture without light. Any error in DD-RSH-CAM's gap passes into these energies. Stiff modes rule the phonons' mean energy, so the Huang–Rhys factor is a lower bound. This hybrid's light, as it's calculated here, wasn't checked against measurement.", "The charge 0 is stable by only 0.08 eV, which is within this method's error, so it may not be stable at all."]}, "run_times": ["HSE06 single point, with a search for lower states, in our DFT code, 2 runs (54 to 55 atoms): 193 to 384 s each on 8 vCPUs (AMD EPYC, Intel Xeon).", "HSE06 relaxation, with a search for lower states, in our DFT code, 7 runs (54 to 55 atoms): 325 to 1,313 s each on 8 vCPUs (AMD EPYC, Intel Xeon).", "HSE06 band edges of the host in our DFT code (6 atoms): 7 s on 16 vCPUs (AMD EPYC).", "HSE06 relaxation of the host's own cell in our DFT code (6 atoms): 10 s on 8 vCPUs (AMD EPYC).", "HSE06 band edges of the host in our DFT code (6 atoms): 25 s on 8 vCPUs (Intel Xeon).", "DD-RSH-CAM single point, with a search for lower states, in our DFT code (54 atoms): 970 s on 8 vCPUs (Intel Xeon).", "DD-RSH-CAM relaxation, with a search for lower states, in our DFT code, 6 runs (54 to 55 atoms): 347 to 894 s each on 8 vCPUs (AMD EPYC, Intel Xeon).", "DD-RSH-CAM band edges of the host in our DFT code (6 atoms): 7 s on 16 vCPUs (AMD EPYC).", "DD-RSH-CAM relaxation of the host's own cell in our DFT code (6 atoms): 13 s on 8 vCPUs (AMD EPYC).", "DD-RSH-CAM band edges of the host in our DFT code (6 atoms): 30 s on 8 vCPUs (Intel Xeon).", "HSE06 relaxation, with a search for lower states, in our DFT code, 2 runs (55 atoms): 18 to 28 s each on one H100.", "DD-RSH-CAM relaxation, with a search for lower states, in our DFT code, 3 runs (55 atoms): 27 to 75 s each on one H100.", "DD-RSH-CAM single point, with a search for lower states, in our DFT code (55 atoms): 13 s on one H100.", "HSE06 single point of a reference in our DFT code (12 atoms): 18 s on 8 vCPUs (AMD EPYC).", "r²SCAN+rVV10 single point, with a search for lower states, in our DFT code, 4 runs (54 to 55 atoms): 114 to 197 s each on 8 vCPUs (AMD EPYC, Intel Xeon).", "r²SCAN+rVV10 single point of a reference in our DFT code (12 atoms): 3 s on 8 vCPUs (AMD EPYC).", "G₀W₀ of the host in our DFT code (6 atoms): 16 s on 16 vCPUs (AMD EPYC).", "G₀W₀ of a doped supercell in our DFT code, 2 runs (55 atoms): 89 s each on 16 vCPUs (AMD EPYC)."]}